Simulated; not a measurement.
{"formula": "AgAu12Zn3", "space_group": "P4/mmm", "property": "optical response and colour of a metal", "method": {"name": "r²SCAN", "program": "dft", "known_error": "In our tests on 21 metals, its reflectance near 633 nm missed the measured one by 4 percentage points in the median, but by 19 to 28 in copper, TiN and AuAl₂, and in an earlier test by 38 in VN."}, "notes": ["The spectrum is that of independent particles, without local fields or spin–orbit coupling. The free electrons' damping isn't calculated, but taken as 0.1 eV. The transitions between bands are smeared by 0.1 eV, and their lifetimes, which would smooth peaks and dips, are left out.", "A reflectance is a flat surface's at normal incidence, and the colour is that of its mirror reflection in daylight. They and ε are means over polarisations. The film is free-standing and has that mean ε, and the sunlight is AM1.5G. The sphere is far smaller than the wavelength, and a value for a range is a mean over photon energy. The dip is the lowest clear local minimum from 390 to 750 nm, and its place is only rough.", "r²SCAN puts the filled d bands of Au too high, so any transitions from them begin too low, in a true metal by some tenths of an eV.", "The lowest plasmon is taken as the first energy at which ε₁ rises through zero with an ε₂ under 2, or under 5 if that zero is sharp."], "values": {"unscreened_plasma_energy_of_free_electrons_eV": 7.31, "least_unscreened_plasma_energy_over_polarisations_eV": 6.92, "polarisation_of_plasmon_and_onset": "none, as they are those of the mean ε", "lowest_plasmon_eV": null, "interband_onset_eV": null, "reflectance_percent": {"450 nm": 49, "550 nm": 62, "633 nm": 85, "650 nm": 86}, "permittivity_at_633_nm": {"ε1": -13, "ε2": 4.5}, "dip_in_reflectance": {"wavelength_nm": 510, "reflectance_percent": 46}, "interband_ε2": {"0.5 eV": 120, "0.75 eV": 38, "1 eV": 16, "1.25 eV": 8.9, "1.5 eV": 6.0, "2 eV": 3.5, "3 eV": 8.8, "5 eV": 4.5}, "plasmonic_quality_−ε1/ε2_at_633_nm": 3.0, "colour_CIELAB": {"L*": 84, "a*": 15, "b*": 16, "C*": 22}, "sunlight_absorbed_by_an_opaque_piece_percent": 21, "daylight_through_a_10_nm_film_percent": 53, "width_of_hyperbolic_range_eV": 0.0, "absorption_of_a_small_sphere_in_water_um2_per_um3": {"400 to 700 nm": 28, "700 to 1350 nm": 1.4}, "mean_interband_ε2_from_800_to_2500_nm": 28}, "structure": {"cell": {"a": 4.079, "c": 16.202}, "sites": [["Ag", "1a", 0, 0, 0], ["Au", "1c", 0.5, 0.5, 0], ["Au", "1d", 0.5, 0.5, 0.5], ["Au", "2h", 0.5, 0.5, 0.2535], ["Au", "4i", 0, 0.5, 0.1298], ["Au", "4i", 0, 0.5, 0.3765], ["Zn", "1b", 0, 0, 0.5], ["Zn", "2g", 0, 0, 0.2502]], "relaxed_in": "r²SCAN", "starting_structure": "a calculated one from the Alexandria database"}, "ground_state": {"method": "r²SCAN", "program": "dft", "energy_above_hull_meV_per_atom": 19, "magnetic_order": "none"}, "notes_on_the_results": {"notes": ["The free electrons' plasma energy is 7.31 eV (7.5 across c and 6.9 along c). The mean ε₁ first rises through zero at 5.51 eV, but with an ε₂ of 4.2 that is too damped to count as a plasmon. With such a loss a zero counts only if its width is under a fifth of its energy, and this one's width is more than that energy. The mean ε has no plasmon up to 23 eV.", "Up to 8 eV, the mean ε₂ of the transitions between bands has a local peak of 9.2 at 2.8 eV. It is already over 1 at 0.3 eV, the lowest energy that is looked at, so no onset is given.", "Between 0.5 and 5 eV, a small sphere of it in water absorbs with its most prominent peak at 2.28 eV, where its cross-section for each volume is 49 μm² per μm³ and ε is −4.3 + 4.6i. By 5 eV that cross-section has risen further, to 84. The sphere's plasmon needs ε₁ near −3.5 and a small ε₂.", "From 5.48 eV to 5.56 eV, ε₁ is negative for one polarisation and positive for another. But to count as hyperbolic it has to be larger in size than ε₂ in both, and no such range is 0.05 eV wide. Within that stretch it comes nearest at 5.52 eV, where ε is 0.07 + 4.2i across c and −0.08 + 4.1i along c."]}, "run_times": {"this_property": ["r²SCAN single point with independent-particle optics (16 atoms, 256 k-points, 128-point k-mesh for the optics, 228 bands, k·p interpolation between the k-points): 4.0 min on 4 vCPUs (Intel Xeon)."]}}